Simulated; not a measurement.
{"formula": "AgCuF4", "space_group": "C2/c", "property": "relaxed structure and formation energy", "method": {"name": "r²SCAN", "program": "dft", "known_error": "On oxides and halides in our tests, it missed measured formation enthalpies by 0.07 eV per atom and volumes by 1% on average. Its competing phases and elements may have used any of our builds. Put on one zero, their energies agreed within 0.13 meV per atom in nine of ten, but about one magnetic run in fifty ended in another state."}, "notes": ["A learned potential took the relaxation's first steps, and DFT finished it. No distortion of lower symmetry was looked for, except any that an order of spins or orbitals brings, so the crystal may be unstable against one.", "The hull is built from a list of measured and predicted phases of these elements, in the same method. Most of those were relaxed by a learned potential and then loosely by DFT, which in a few left the potential's cell as it was.", "In our tests the cohesive energies of 22 transition metals missed by 0.4 eV per atom on average, and a compound carries its elements' errors in proportion.", "A label such as F1 counts that element's sites, in the structure's order.", "The formation energy is relative to fcc Ag, fcc Cu and F₂ molecules."], "caution": "Some of these results are doubtful; see the notes after them.", "values": {"formation_energy_eV_per_atom": -1.513, "energy_above_hull_meV_per_atom": 76, "cohesive_energy_eV_per_atom": 3.23, "band_gap_eV": 0.41, "gap_is_direct": false, "least_direct_gap_eV": 0.47, "density_g_per_cm3": 5.44, "volume_Å3_per_atom": 12.6, "magnetic_order": "none", "dimensions_of_bonding": 3, "is_polar": false, "nearest_neighbours_Å": {"Cu–F": 1.8, "Ag–F": 2.35}, "neighbours": {"Ag": "8 F at 2.35 to 2.62 Å", "Cu": "6 F (2 at 1.80, 2 at 1.81 and 2 at 2.57 Å) [2 more F at 2.93 Å]", "F1": "1 Cu at 1.80 Å and 2 Ag at 2.37 and 2.43 Å", "F2": "2 Cu at 1.81 and 2.57 Å and 2 Ag at 2.35 and 2.62 Å"}, "shortest_distances_of_other_pairs_Å": {"Ag–Cu": 3.48, "Cu–Cu": 3.53, "Ag–Ag": 3.67}, "lowest_mixture_of_other_formulas": [{"formula": "Ag3CuF8", "space_group": "R-3m", "share_of_atoms": 0.667, "formation_energy_eV_per_atom": -1.467, "structure_is_by_analogy": true}, {"formula": "CuF2", "space_group": "P2_1/c", "share_of_atoms": 0.333, "formation_energy_eV_per_atom": -1.833, "structure_is_from": "the Materials Project"}], "energy_above_that_mixture_meV_per_atom": 76}, "structure": {"cell": {"a": 6.941, "b": 10.234, "c": 5.447, "beta": 128.62}, "sites": [["Ag", "4e", 0, 0.1324, 0.25], ["Cu", "4e", 0, 0.61, 0.25], ["F", "8f", 0.1533, 0.2689, 0.6886], ["F", "8f", 0.2112, 0.4896, 0.2959]], "relaxed_in": "r²SCAN", "before_relaxation": {"source": "a calculated one from the Alexandria database", "space_group": "C2/c", "cell": {"a": 7.049, "b": 10.533, "c": 5.531, "beta": 128.84}, "sites": [["Ag", "4e", 0, 0.1339, 0.25], ["Cu", "4e", 0, 0.6083, 0.25], ["F", "8f", 0.1516, 0.2723, 0.6819], ["F", "8f", 0.2164, 0.4897, 0.3037]]}}, "notes_on_the_results": {"notes": ["With a gap as narrow as this crystal's, r²SCAN can put the wrong valley lowest, as it does in Ge.", "Through its 8 F, Ag shares edges with 4 Ag and 4 Cu, and corners with 4 Cu. Through its 6 F, Cu shares edges with 4 Ag and 2 Cu, and corners with 4 Ag.", "Another structure of this formula, one built by analogy with a form of AgAuF₄, in space group I4/mcm, lies 28 meV per atom below the crystal. That structure has a formation energy of −1.541 eV per atom and 12.7 Å³ per atom, and is listed with 12 atoms in its primitive cell. On its own mesh of k-points, that structure's gap is 0.3 eV in r²SCAN (a full calculation, which looks between those k-points, may find it up to 1 eV narrower, or closed).", "No lower state came from starting with parallel or opposed spins.", "The band gap is indirect, from a point near k = (0.02, 0.67, 0.39) to Γ. The least direct gap lies at Γ. Here k is in the reciprocal axes of the conventional cell.", "In r²SCAN, a gap as narrow as this crystal's is often half the real one, or less."]}, "run_times": {"relaxation_and_ground_state": ["The learned potential PET-MAD, first guess at the structure, which DFT may not use (12 atoms): 12 s on 4 vCPUs (AMD EPYC).", "r²SCAN single point, 4 runs (12 atoms): from 10 s (150 k-points, light settings) to 28 s (150 k-points, spin-polarised, light settings) on 4 vCPUs (AMD EPYC), summing to 74 s.", "r²SCAN relaxation (12 atoms, 150 k-points, 7 steps): 10 s on 16 vCPUs (AMD EPYC).", "r²SCAN single point with band energies (12 atoms, 175 k-points, bands at 216 k-points): 9 s on 16 vCPUs (AMD EPYC).", "r²SCAN single point with band energies (12 atoms, 175 k-points, bands at 20 k-points): 14 s on 4 vCPUs (AMD EPYC).", "Together these used 12 vCPU-minutes."]}}